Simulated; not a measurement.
{"series": "Core levels after adsorption of O on bare oxides", "what_changes": "the oxide", "about": "These values are gathered from the members' own records, and the series may have further members that aren't given here. A pair of members is compared in the methods that have both. The methods disagree on it if two put it in opposite orders, each by more than any stated margin, and it's otherwise too close to tell if one is within that margin. Signs are counted likewise. A percentage is null where the mean size is within the margin. Agreement between methods doesn't show that they're right.", "quantities": [{"quantity": "O 1s binding energy from the clean face's vacuum level, in eV", "methods_and_checks": ["Plane-wave PAW DFT in VASP 6.6.1, as the difference of total energies with and without a core hole, corrected on a surface for the hole's periodic images. Each functional takes the same structure, which r²SCAN+rVV10 in our DFT code relaxed, mostly from a learned potential's proposal. Each element's binding energies are tied to one measured line, so the functionals' agreement on their size shows little, and it's their changes between members that test them. The runs have a frozen core, and on our test molecules r²SCAN's 2p shifts of Al, Si, P and S were on average 6 to 7% larger than all-electron PySCF's, by up to 0.6 eV, and some metals' were off by as large a share or more. A small shift whose initial- and final-state parts nearly cancel can be off by a larger one. A member with unlike atoms of an element gives the sort that its note names. Unless the quantity names an element, that atom can be of another element from one member to the next, as the one that binds comes first. Outside metals each face has its own zero, its vacuum level, so a change of binding energy between faces includes that of their potentials, and spectra wouldn't show it as it stands. Members can differ in their site and coverage, and their own records have the known errors."], "members": [{"member": "bare MgO(100)", "note": "1s of O, bonded to O and 2 Mg of the surface; its own record has a doubt. Its energy was slow to settle, probably as electrons drifted into a level that the hole pulls down, so every functional's value may include some or all of that transfer.", "r²SCAN": 535.54, "HSE06": 535.7, "PBEsol": 535.64}, {"member": "bare α-Al₂O₃(0001)", "note": "1s of O, bonded to O and Al of the surface; its own record has a doubt. Its energy was slow to settle, probably as electrons drifted into a level that the hole pulls down, so every functional's value may include some or all of that transfer.", "HSE06": 536.92, "PBEsol": 536.45}, {"member": "bare anatase TiO₂(101)", "note": "1s of O, bonded to O and 2 Ti of the surface", "r²SCAN": 538.07, "HSE06": 538.15, "PBEsol": 538.2}, {"member": "bare monoclinic ZrO₂(-111)", "note": "1s of O, bonded to O and 2 Zr of the surface; its own record has a doubt; its sort is unchecked against measurements. Its energy was slow to settle, probably as electrons drifted into a level that the hole pulls down, so every functional's value may include some or all of that transfer.", "r²SCAN": 537.5, "HSE06": 537.7, "PBEsol": 537.59}, {"member": "bare bixbyite In₂O₃(111)", "note": "1s of O, bonded to O and In of the surface", "r²SCAN": 535.68, "HSE06": 535.68, "PBEsol": 535.9}, {"member": "bare monoclinic HfO₂(-111)", "note": "1s of O, bonded to O and 2 Hf of the surface; its own record has a doubt; its sort is unchecked against measurements. Its energy was slow to settle, probably as electrons drifted into a level that the hole pulls down, so every functional's value may include some or all of that transfer.", "r²SCAN": 537.75, "HSE06": 537.96, "PBEsol": 537.83}]}, {"quantity": "shift from the substrate's own line, of a surface atom that the species has changed, in eV", "methods_and_checks": ["Plane-wave PAW DFT in VASP 6.6.1, as the difference of total energies with and without a core hole, corrected on a surface for the hole's periodic images. Each functional takes the same structure, which r²SCAN+rVV10 in our DFT code relaxed, mostly from a learned potential's proposal. Each element's binding energies are tied to one measured line, so the functionals' agreement on their size shows little, and it's their changes between members that test them. The runs have a frozen core, and on our test molecules r²SCAN's 2p shifts of Al, Si, P and S were on average 6 to 7% larger than all-electron PySCF's, by up to 0.6 eV, and some metals' were off by as large a share or more. A small shift whose initial- and final-state parts nearly cancel can be off by a larger one. A member with unlike atoms of an element gives the sort that its note names. Unless the quantity names an element, that atom can be of another element from one member to the next, as the one that binds comes first. Outside metals each face has its own zero, its vacuum level, so a change of binding energy between faces includes that of their potentials, and spectra wouldn't show it as it stands. Members can differ in their site and coverage, and their own records have the known errors."], "members": [{"member": "bare MgO(100)", "note": "2p3/2 of surface Mg bonded to 5 O, and to O of the species", "r²SCAN": 0.83, "HSE06": 0.9, "PBEsol": 0.81}, {"member": "bare α-Al₂O₃(0001)", "note": "1s of surface O bonded to 3 Al, and to O of the species; its own record has a doubt. Its energy was slow to settle, probably as electrons drifted into a level that the hole pulls down, so every functional's value may include some or all of that transfer.", "r²SCAN": 2.42, "HSE06": 2.56, "PBEsol": 2.45}, {"member": "bare anatase TiO₂(101)", "note": "2p3/2 of surface Ti bonded to 5 O, and to O of the species", "r²SCAN": -0.15, "HSE06": -0.24, "PBEsol": -0.14}, {"member": "bare monoclinic ZrO₂(-111)", "note": "3d5/2 of surface Zr bonded to 6 O, and to O of the species; the mean of 1 at -0.11 and 1 at 0.23 in r²SCAN; its sort is unchecked against measurements", "r²SCAN": 0.06, "HSE06": 0.08, "PBEsol": 0.05}, {"member": "bare bixbyite In₂O₃(111)", "note": "3d5/2 of surface In bonded to 4 O, and to O of the species", "r²SCAN": -0.28, "HSE06": -0.27, "PBEsol": -0.22}, {"member": "bare monoclinic HfO₂(-111)", "note": "4f7/2 of surface Hf bonded to 6 O, and to O of the species; the mean of 1 at -0.09 and 1 at 0.29 in r²SCAN; its sort is unchecked against measurements", "r²SCAN": 0.1, "HSE06": 0.13, "PBEsol": 0.1}], "agreement": {"margin": 0.1, "all methods": {"on_each_member's_sign": {"agree": 4, "disagree": 0, "too_close_to_tell": 2}, "on_each_pair's_order": {"agree": 13, "disagree": 0, "too_close_to_tell": 2}}, "HSE06 against r²SCAN": {"on_each_member's_sign": {"agree": 4, "disagree": 0, "too_close_to_tell": 2}, "on_each_pair's_order": {"agree": 13, "disagree": 0, "too_close_to_tell": 2}, "mean_difference": 0.03, "mean_absolute_difference_as_percent_of_the_mean_size": 9.4, "mean_absolute_difference_in_changes_between_members_as_percent_of_their_mean_size": 8.1}, "PBEsol against r²SCAN": {"on_each_member's_sign": {"agree": 4, "disagree": 0, "too_close_to_tell": 2}, "on_each_pair's_order": {"agree": 13, "disagree": 0, "too_close_to_tell": 2}, "mean_difference": 0.0117, "mean_absolute_difference_as_percent_of_the_mean_size": 3.4, "mean_absolute_difference_in_changes_between_members_as_percent_of_their_mean_size": 3.2}}}]}